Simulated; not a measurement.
{"property": "migration barrier of a dopant or an impurity", "host": "La2O3", "host_structure": "hexagonal", "guest": "Mn", "defect": "interstitial Mn", "charge": 3, "unpaired_electrons": 4, "choice_of_charge": "A rough first look in r²SCAN tried the charges +3, +2, +1 and 0. This one was taken as the lowest of those over part of the gap. It needn't be the stable one at a given Fermi level.", "definition": "The highest point of the lowest path that was found on which the guest can travel without end in at least one direction, counted from the defect's lowest form (a form is a relaxed local minimum), at a fixed charge and spin. As for diffusion in equilibrium, the path needn't pass through that form, though a guest that starts there has to get out of it first. The guest may take a host atom's site while that atom stays beside it (within 3.3 Å for the lowest form, unless the path has a lower one, and about 4.7 Å on the way, or 0.3 Å more in the larger cell). It leaves out the energy to form the defect, and any trapping at others.", "method": "Plane-wave PAW DFT in our DFT code, on the host's r²SCAN lattice, with the supercell fixed and all atoms free. Forms were relaxed from many starts and joined by climbing-image elastic bands, in r²SCAN at 420 eV, in 90 sites with one mean-value k-point. The search then went on from its low forms and hops in 240 sites with the Γ point. In all it took 215 relaxations and 121 bands in r²SCAN. r²SCAN's barrier is from single points on the deciding structures, at 520 eV with one mean-value k-point. HSE06's adds to each of those the change from r²SCAN to HSE06 in the 90-site cell, where both relaxed the forms and the bands. HSE06 had no search of its own. The number of unpaired electrons was held, and a path on which it changes could be lower. A charged cell has a uniform background, and no correction, which would nearly cancel in a barrier. There is no zero-point, thermal, spin–orbit or added dispersion term.", "known_errors": "Against measured barriers of interstitials, r²SCAN missed 13 in covalent semiconductors, mostly silicon, by 0.11 eV on average (at worst 0.75 too low); 5 of H, Li and He in TiO₂, SnO₂ and In₂O₃ by 0.42 eV on average (at worst 1.15 too low); and 10 loosely measured ones, most in nitrides, by 0.43 eV on average (at worst 1.15 too low). HSE06 did about as well. None was of a halogen or in HfO₂, ZrO₂ or Al₂O₃, and a measured barrier can include trapping or be along a harder direction. The search can miss a lower form or path. A second one, with other random starts and twice the effort, moved 3 of 97 barriers by over 0.1 eV. VASP, on the same structures, came within 0.02 eV of 18 r²SCAN barriers of closed-shell defects in hosts with a gap, on average, and 0.11 at worst.", "doubts": ["Some of these results are doubtful; see the notes after them."], "migration_barrier_eV": {"r2SCAN": 1.14, "HSE06": 1.14}, "r2SCAN_barrier_is_for_travel": "within the (0 0 1) plane", "directions": {"about": "These are r²SCAN's as relaxed, and those by extent count from form A. Directions and planes are in the conventional cell, and stand for their equivalents, which together may span more dimensions than one path does. All but the lowest had a lighter search, and so are upper bounds.", "r2SCAN_barriers_by_extent_of_travel_eV": {"within the (0 0 1) plane": 1.15, "in all three dimensions": 2.19}}, "path": {"about": "Structures and energies here are r²SCAN's as relaxed, before the final single points, and energies count from form A. A letter stands for all of a form's copies by symmetry, and a hop may be taken either way. Up to five of the lowest forms are listed, with those on the path. Other atoms than those named may lie well off their sites.", "forms": {"A": {"r2SCAN_energy_eV": 0.0, "is": "Mn between the sites. Nearest to the guest are 5 O at 1.92 to 2.12 Å."}, "B": {"r2SCAN_energy_eV": 0.14, "is": "Mn between the sites. Nearest to the guest are 4 O at 1.88 to 1.89 Å."}, "C": {"r2SCAN_energy_eV": 0.25, "is": "Mn between the sites. Nearest to the guest are 4 O at 1.86 to 1.98 Å."}, "D": {"r2SCAN_energy_eV": 0.3, "is": "Mn between the sites. Nearest to the guest are 4 O at 1.87 to 1.94 Å."}, "E": {"r2SCAN_energy_eV": 0.7, "is": "Mn between the sites. Nearest to the guest are 4 O at 1.78 to 1.94 Å."}, "F": {"r2SCAN_energy_eV": 0.77, "is": "Mn 0.9 Å from a site of O, with a displaced O atom 1.8 Å from it. Nearest to the guest are 4 O at 1.82 to 1.91 Å."}}, "hops": [{"hop": 1, "between": ["A", "F"], "largest_moves": "Mn by 1.9 Å", "r2SCAN_energies_along_it_eV": [0.0, 0.15, 0.28, 0.32, 0.48, 1.15, 0.77], "is_the_highest": true, "its_moments_or_occupations_change_on_the_way": true}, {"hop": 2, "between": ["A", "A"], "largest_moves": "Mn by 0.8 Å", "r2SCAN_energies_along_it_eV": [0.0, 0.07, 0.14, 0.07, 0.0]}], "a_sequence_of_hops_that_repeats": [1, 1, 2], "at_the_highest_saddle": "Nearest to the guest are 3 O at 1.76 to 1.80 Å."}, "r2SCAN_as_relaxed_by_sites_in_the_supercell_eV": {"90": 1.06, "240": 1.15, "90, for the larger cell's form and saddle": 1.07}, "structures": {"about": "The cells are the host's r²SCAN ones. The atoms are those within 4.5 Å of the guest, in Å from it, as r²SCAN relaxed them. The saddle needn't lie beside the lowest form.", "space_group": "P-3m1 (164)", "conventional_cell_ang": [[3.936, 0.0, 0.0], [-1.968, 3.408, 0.0], [0.0, 0.0, 6.124]], "supercell_ang": [[15.743, 0.0, 0.0], [-7.872, 13.634, 0.0], [0.0, 0.0, 18.372]], "lowest_form": ["Mn 0.00 0.00 0.00", "O 1.47 0.80 -0.95", "O -1.47 0.80 -0.95", "O -1.46 -1.13 0.70", "O 1.46 -1.13 0.70", "O 0.00 1.66 1.31", "O 0.00 -2.73 -1.07", "La 2.15 0.87 1.86", "La -2.15 0.87 1.85", "La 0.00 2.10 -2.24", "La 1.94 -1.57 -1.80", "La -1.94 -1.57 -1.80", "La 0.00 -2.79 1.55", "O 0.00 -0.51 -3.30", "O 0.00 -0.52 3.35", "O 0.00 4.07 -1.01", "La 0.00 4.11 1.43", "O 3.91 1.86 0.78", "O -3.91 1.86 0.78"], "highest_saddle": ["Mn 0.00 0.00 0.00", "O 0.45 -0.26 1.68", "O 0.61 1.58 -0.62", "O -1.06 -1.32 -0.61", "O 2.16 -1.25 -0.75", "La 0.79 -0.46 -2.50", "La 0.65 2.20 1.99", "La -1.59 -1.67 1.99", "O -1.33 0.77 -2.98", "La 2.59 -1.50 1.70", "O -1.29 3.07 0.99", "O -3.30 -0.42 0.99", "La -1.36 3.05 -1.46", "La -3.33 -0.35 -1.46", "O -1.62 0.94 3.30", "O -3.29 1.90 -0.79", "O 2.51 3.11 0.98", "O -1.44 -3.73 0.98", "O 2.66 0.84 -3.04", "O 0.60 -2.72 -3.04", "La -3.32 1.91 1.66", "La 2.56 3.06 -1.45", "La -1.37 -3.75 -1.45", "O 2.69 0.91 3.17", "O 0.56 -2.78 3.17"]}, "notes_on_the_results": {"doubts": ["The lowest form's or the saddle's largest moves, in the smaller cell and then in HSE06, add up to over 0.8 Å, so HSE06's value is less sure."]}, "warnings_in_any_run_including_those_set_aside": {"cutoff_below_recommended": "The cutoff of 420 eV is below the recommended 500 eV.", "changed_orbitals": "An atom's p, d or f electrons moved to other orbitals or atoms between two SCF runs.", "changed_spin": "The magnetic moment of an atom or the cell changed by 1.0 Bohr magnetons between two SCF runs.", "barrier_in_doubt": "The path is highest at an end point, so it has no barrier, to the accuracy of force_tolerance.", "neb_end_point": "The last end point has a residual force of 0.626 eV/Å, so the barrier from this end point is underestimated.", "neb_electronic_states": "The barrier may be based on energies from two different electronic states."}, "run_times": ["a first look at one charge, with several r²SCAN relaxations side by side, in our DFT code (91 atoms): 895 s on 16 vCPUs (AMD EPYC).", "a stretch of the search, which is many r²SCAN relaxations and elastic bands, in our DFT code, 14 runs (91 to 241 atoms): 944 to 7,577 s each on 16 vCPUs (AMD EPYC).", "r²SCAN single point, in our DFT code, 4 runs (91 atoms): 34 to 58 s each on 16 vCPUs (AMD EPYC).", "a stretch of the search, which is many r²SCAN relaxations and elastic bands, in our DFT code (241 atoms): 6,640 s on 32 vCPUs (AMD EPYC).", "r²SCAN single point, at the higher cutoff and on the finer mesh, in our DFT code, 3 runs (241 atoms): 245 to 280 s each on 16 vCPUs (AMD EPYC).", "relaxations in r²SCAN and then in HSE06, in our DFT code, 2 runs (91 atoms): 288 to 358 s each on 16 vCPUs (AMD EPYC).", "elastic bands in r²SCAN and then in HSE06, with their ends' relaxations, in our DFT code (91 atoms): 4,032 s on 16 vCPUs (AMD EPYC).", "elastic bands in r²SCAN and then in HSE06, with their ends' relaxations, in our DFT code (91 atoms): 2,990 s on 32 vCPUs (AMD EPYC).", "HSE06 single point, in our DFT code (91 atoms): 180 s on 16 vCPUs (AMD EPYC)."]}